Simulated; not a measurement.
{"formula": "CdO", "space_group": "Pm-3m", "property": "Seebeck coefficient against doping and temperature", "of": {"carriers": "holes"}, "method": {"name": "Boltzmann equation at a constant relaxation time, on r²SCAN's bands with spin–orbit coupling", "program": "The DFT code and BoltzTraP2 26.3.1", "known_error": "In our tests on six undoped semimetals at 300 K, it had the wrong sign in four, and missed the measured coefficients by 9 to 177 μV/K. In later tests with the DFT code on ScAs and WSi₂, whose bands overlap by over 1 eV, it had the right signs, and missed their small coefficients by up to 7 μV/K. Our only test on a doped crystal whose bands overlap by over 0.1 eV in r²SCAN was Cu₃SbSe₄, which is really a semiconductor, and there it missed measured coefficients by up to 340 μV/K."}, "notes": ["Each mass is that of one parabolic band with as many holes and the same conductivity or Seebeck coefficient. Those are of the holes alone, and count the undoped crystal's own among them.", "While one sign of carrier conducts, the coefficient depends on how the relaxation time changes with energy, and not on its length. The second set of values has scattering in proportion to the density of states, which in doped crystals missed measurements by more, nearly always falling short, and sometimes had the wrong sign. Among undoped semimetals it had the measured sign in CoSi, NbP, NbAs, TaAs and ScAs, but on r²SCAN's bands not in Fe₂VAl.", "Doping only moves the Fermi level in the static crystal's bands, which is crude at 10²¹ per cm³. Phonon drag and polarons are left out, and whether the crystal can be so doped or so heated isn't calculated."], "caution": "Some of these results are doubtful; see the notes after them.", "structure": {"cell": {"a": 2.889}, "sites": [["Cd", "1a", 0, 0, 0], ["O", "1b", 0.5, 0.5, 0.5]], "relaxed_in": "r²SCAN", "starting_structure": "a calculated one from the Materials Cloud three-dimensional crystals database, as copied in the data set Massive Atomic Diversity"}, "values": {"net_doping_per_cm3": [1e+18, 1e+19, 1e+20, 1e+21], "seebeck_coefficient_microvolt_per_K": {"300 K": [13, 14, 22, 58], "600 K": [11, 12, 23, 81], "900 K": [6, 7, 17, 83]}, "seebeck_coefficient_with_scattering_by_density_of_states_microvolt_per_K": {"300 K": [-110, -113, -139, -219], "600 K": [-53, -55, -68, -150], "900 K": [-36, -36, -44, -98]}, "conductivity_over_relaxation_time_1e18_per_ohm_m_s": {"300 K": [25, 25, 26, 36], "600 K": [29, 29, 29, 37], "900 K": [34, 33, 33, 39]}, "undoped_seebeck_coefficient_microvolt_per_K": {"300 K": 13, "600 K": 11, "900 K": 6}, "undoped_seebeck_coefficient_with_scattering_by_density_of_states_microvolt_per_K": {"300 K": -110, "600 K": -53, "900 K": -36}, "undoped_conductivity_over_relaxation_time_1e18_per_ohm_m_s": {"300 K": 25, "600 K": 29, "900 K": 34}, "undoped_carriers_of_each_sign_per_cm3": {"300 K": 1.6e+20, "600 K": 1.9e+20, "900 K": 2.4e+20}, "fermi_level_below_the_valence_band_top_eV": {"300 K": [0.0, 0.0, 0.02, 0.08], "600 K": [-0.07, -0.07, -0.05, 0.04], "900 K": [-0.15, -0.15, -0.13, -0.02]}, "conductivity_mass_in_electron_masses": {"300 K": [2.0, 2.0, 2.0, 2.0], "600 K": [2.1, 2.1, 2.1, 2.1], "900 K": [2.2, 2.2, 2.2, 2.3]}, "seebeck_mass_in_electron_masses": {"300 K": [5.6, 5.6, 5.8, 6.5], "600 K": [6.7, 6.7, 6.8, 7.0], "900 K": [7.2, 7.2, 7.3, 7.3]}, "highest_power_factor_over_relaxation_time_1e10_W_per_m_K2_s": {"300 K": 12, "600 K": 24, "900 K": 27}, "doping_at_that_power_factor_per_cm3": {"300 K": 1e+21, "600 K": 1e+21, "900 K": 1e+21}, "seebeck_coefficient_at_that_power_factor_microvolt_per_K": {"300 K": 58, "600 K": 81, "900 K": 83}, "overlap_of_these_bands_eV": 0.96}, "ground_state": {"method": "r²SCAN", "program": "dft", "energy_above_hull_meV_per_atom": 424, "magnetic_order": "none"}, "notes_on_the_results": {"notes": ["The undoped crystal's own electrons and holes change the coefficient by 10 μV/K or more up to 10²¹ per cm³ at 300 K, up to 10²¹ at 600 K and up to 10²¹ at 900 K, and the second set's often at heavier doping and lower temperature too. Those values hang on the overlap, and on giving electrons and holes the same relaxation time. r²SCAN can close a real gap. HSE06 gives these bands no gap.", "The bands have an overlap of 0.96 eV, against an overlap of 0.94 eV without spin–orbit coupling. A narrow gap or an overlap can change much with the method, and these results with it.", "Within 0.3 eV of their top, the valence bands have maxima at X (3 valleys) and at X (3 valleys, 0.05 eV lower). Valleys with a barrier of under 15 meV between them count as one.", "BoltzTraP2 interpolated the bands from 616 k-points that symmetry leaves distinct, and misses further points in and around the overlap by about 1 meV.", "If the real crystal has a gap, even HSE06 may leave it too narrow or closed, since the structure was relaxed without one, which can move the bonds that set it.", "The undoped values hang on the overlap, and the coefficient above all on the assumption that electrons and holes have the same relaxation time. At 300, 600 and 900 K the two sets disagree even in its sign, so the bands alone don't settle it.", "The highest power factor is sought among the dopings of 10¹⁷ to 10²¹ per cm³ that give the coefficient the carriers' own sign, and leave the Fermi level within 0.5 eV of the overlap. At 300, 600 and 900 K it is still rising at one of those limits. At 300, 600 and 900 K its coefficient is under 100 μV/K in size, so the carriers' own conduction of heat would leave a poor thermoelectric.", "The remaining notes are on the crystal's structure and ground state.", "The crystal lies 424 meV per atom above another structure of this formula, a measured one (COD 9006671) in space group Fm-3m."]}, "run_times": {"this_property": ["r²SCAN+SOC single point with band energies, 4 runs (2 atoms, 2,048 k-points): from 6 s (bands at 70 k-points) to 10 s (bands at 278 k-points) on 4 vCPUs (AMD EPYC), summing to 32 s.", "BoltzTraP2, band interpolation and Boltzmann transport (2 atoms, 4 bands, 616 irreducible k-points): 72 s on 4 vCPUs (AMD EPYC).", "BoltzTraP2, band interpolation and search for valleys (2 atoms, 4 bands, 616 irreducible k-points): 76 s on 4 vCPUs (AMD EPYC).", "Together these used 12 vCPU-minutes."]}}